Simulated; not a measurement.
{"formula": "HgZn(SCN)4", "space_group": "I-4", "property": "elastic stiffness", "method": {"name": "r²SCAN, from the stresses under strains of about 1% with the atoms relaxed, at 0 K", "program": "dft", "known_error": "In our tests of r²SCAN on semiconductors and insulators without moments, the bulk modulus was typically 6% from the measured one (167 crystals), and the shear modulus 4%, mostly too high (57)."}, "notes": ["The constants are the independent ones, in Voigt's notation, with x along a and y in the plane of a and b.", "The first three moduli are a polycrystal's, as Hill's means of Reuss's and Voigt's bounds, and they give the sound speeds and the Debye temperature. The hydrostatic bulk modulus is a single crystal's, in the limit of zero pressure. The minimum conductivity is Cahill's estimate of what vibrations alone would carry in the same solid fully disordered, at high temperature, and isn't the crystal's.", "An elastically stable crystal can still have unstable vibrations.", "The values leave out spin–orbit coupling.", "The remaining notes are on the crystal's structure and ground state.", "The gap in r²SCAN is typically 20 to 30% too narrow, by our tests."], "caution": "Some of these results are doubtful; see the notes after them.", "structure": {"cell": {"a": 11.131, "c": 4.587}, "sites": [["Hg", "2a", 0, 0, 0], ["Zn", "2c", 0, 0.5, 0.25], ["C", "8g", 0.0743, 0.2763, 0.8867], ["N", "8g", 0.0447, 0.3617, 0.0146], ["S", "8g", 0.1185, 0.1586, 0.7016]], "relaxed_in": "r²SCAN", "starting_structure": "a measured one from the Crystallography Open Database"}, "values": {"bulk_modulus_GPa": 8.8, "shear_modulus_GPa": 4.4, "young_modulus_GPa": 11.3, "poisson_ratio": 0.29, "elastically_stable": true, "elastic_constants_GPa": {"C11": 28.2, "C12": 6.1, "C13": 6.7, "C33": 6.2, "C44": 4.7, "C66": 2.7, "C16": -0.8}, "density_g_per_cm3": 2.91, "hydrostatic_bulk_modulus_GPa": 6.2, "bulk_modulus_bounds_GPa": [6.2, 11.3], "shear_modulus_bounds_GPa": [3.5, 5.3], "universal_anisotropy_index": 3.5, "bulk_over_shear_modulus": 2.0, "young_moduli_along_x_y_z_GPa": [20.7, 20.7, 3.6], "linear_compressibilities_along_x_y_z_per_TPa": [-4.07, -4.07, 170], "longitudinal_sound_speed_km_per_s": 2.24, "transverse_sound_speed_km_per_s": 1.23, "mean_sound_speed_km_per_s": 1.37, "debye_temperature_K": 149, "minimum_lattice_thermal_conductivity_W_per_m_K": 0.35}, "ground_state": {"method": "r²SCAN", "program": "dft", "energy_above_hull_meV_per_atom": 274, "magnetic_order": "none"}, "notes_on_the_results": {"notes": ["The crystal is so anisotropic that its polycrystal's moduli are only a rough guide."]}, "run_times": {"this_property": ["r²SCAN relaxation in a fixed cell for the elastic constants, 5 runs (14 atoms, 81 k-points): from 4 s (1 step) to 28 s (6 steps) on 16 vCPUs (AMD EPYC), summing to 82 s."]}}